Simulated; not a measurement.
{"formula": "Sr3PdPt6B2", "space_group": "R-3m", "property": "plasma frequency and Fermi velocity", "method": {"name": "r²SCAN", "program": "The DFT code and BoltzTraP2 26.3.1", "known_error": "In our tests on 28 metals, its plasma frequencies missed the measured ones by 13% in the median and were mostly too high, most of all in the magnets Fe and FeSn, at 1.7 and 2.6 times the measured."}, "notes": ["BoltzTraP2 interpolated the bands from 5975 irreducible k-points. The sums over the Fermi surface are at 300 K, without spin–orbit coupling. The plasma frequency is Drude's, unscreened. All electrons are taken to have one mean free path λ, which isn't calculated. Correlations that make electrons heavier are left out."], "structure": {"cell": {"a": 5.595, "c": 23.188}, "sites": [["Sr", "3a", 0, 0, 0], ["Sr", "6c", 0, 0, 0.1434], ["Pd", "3b", 0, 0, 0.5], ["Pt", "18h", 0.1655, 0.8345, 0.3979], ["B", "6c", 0, 0, 0.3313]], "relaxed_in": "r²SCAN", "starting_structure": "a calculated one from the Open Quantum Materials Database"}, "values": {"plasma_frequency_eV": 2.9, "rms_fermi_velocity_1e5_m_per_s": 5.56, "resistivity_times_mean_free_path_1e-16_ohm_m2": 34.0, "lowest_plasma_frequency_eV": 2.42, "highest_plasma_frequency_eV": 3.66, "resistivity_times_mean_free_path_along_best_axis_1e-16_ohm_m2": 22.9, "resistivity_times_mean_free_path_along_worst_axis_1e-16_ohm_m2": 44.9}, "ground_state": {"method": "r²SCAN", "program": "dft", "energy_above_hull_meV_per_atom": 0, "magnetic_order": "none"}, "notes_on_the_results": {"notes": ["The plasma frequency is 2.42 eV in the ab plane and 3.66 along c, with a root mean square of 2.90. On their own k-mesh, these sums have 0.18 states per eV and atom at the Fermi level.", "The resistivity times λ is 44.9 × 10⁻¹⁶ Ω m² in the ab plane and 22.9 along c, with a harmonic mean of 34.0."]}, "run_times": {"this_property": ["r²SCAN single point with band energies (12 atoms, 196 k-points, bands at 48 k-points): 23 s on 4 vCPUs (AMD EPYC).", "r²SCAN single point with band energies, 16 runs (12 atoms, 196 k-points): from 10 s (bands at 132 k-points) to 35 s (bands at 996 k-points) on 16 vCPUs (AMD EPYC), summing to 6.7 min.", "BoltzTraP2, band interpolation and Boltzmann transport, 5 runs (12 atoms, 6 bands): from 4 s (48 irreducible k-points) to 27 s (2,128 irreducible k-points) on 4 vCPUs (AMD EPYC), summing to 50 s.", "BoltzTraP2, band interpolation and Boltzmann transport (12 atoms, 6 bands, 5,975 irreducible k-points): 2.5 min on 32 vCPUs (AMD EPYC).", "Together these used 3.2 vCPU-hours."]}}